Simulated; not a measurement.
{"formula": "CeHf2N4", "space_group": "Cmcm", "property": "band gap", "method": {"name": "HSE06, without phonons or spin–orbit coupling, but for the values that name the coupling", "program": "dft", "known_error": "In our three tests on gaps that end in an empty f level, HSE06 without spin–orbit coupling lay 0 to 1.1 eV above the measured optical gap."}, "notes": ["HSE06's band edges were sought on its k-mesh, at points where the ground state's bands lie at or near their edges, and where its own levels pointed to a narrower gap. So a place that symmetry doesn't fix is usually taken from those bands, and is only rough.", "The change that spin–orbit coupling makes to the gap is from HSE06 made self-consistent with it.", "Coordinates of k are in the reciprocal axes of the conventional cell.", "The remaining notes are on the crystal's structure and ground state.", "r²SCAN leaves the 4f electron of trivalent Ce at the Fermi level, which can make an insulator a metal. A partly filled 4f shell has several states in r²SCAN, and a calculation can end in one that is up to 0.1 eV per atom above the lowest."], "caution": "The crystal's structure or ground state is in some doubt; see the notes after the results.", "structure": {"cell": {"a": 3.213, "b": 10.578, "c": 10.611}, "sites": [["Ce", "4c", 0, 0.1093, 0.25], ["Hf", "8f", 0, 0.3665, 0.0672], ["N", "4a", 0, 0, 0], ["N", "4c", 0, 0.458, 0.25], ["N", "8f", 0, 0.2664, 0.6136]], "relaxed_in": "r²SCAN", "starting_structure": "a calculated one from the Alexandria database"}, "values": {"band_gap_eV": 0.46, "gap_type": "indirect", "valence_top_at": "Γ", "conduction_bottom_at": "zone-boundary point k = (0, 1, 0)", "least_direct_gap_eV": 0.97, "least_direct_gap_at": "near k = (0, 0.71, 0)", "band_gap_with_spin_orbit_eV": 0.45, "least_direct_gap_with_spin_orbit_eV": 0.97}, "ground_state": {"method": "r²SCAN", "program": "dft", "energy_above_hull_meV_per_atom": 4, "band_gap_eV": 0.0, "band_gap_with_spin_orbit_eV": 0.0, "magnetic_order": "none"}, "notes_on_the_results": {"notes": ["The remaining notes are on the crystal's structure and ground state.", "The ground state's bands, in r²SCAN, touch or overlap only slightly, and that functional can close a real gap."]}, "run_times": {"this_property": ["HSE06 single point with band energies, 5 runs (14 atoms): from 67 s (96 k-points, bands at 2 k-points) to 5.1 min (96 k-points, bands at 6 k-points) on 16 vCPUs, summing to 12 min.", "HSE06 single point, 2 runs (14 atoms): 27 s (40 k-points) and 1.8 min (96 k-points) on 16 vCPUs.", "HSE06+SOC single point with band energies, 2 runs (14 atoms, 96 k-points): 8.8 min (bands at 1 k-point) and 14 min (bands at 6 k-points) on 32 vCPUs (Intel Xeon).", "Together these used 16 vCPU-hours."]}}